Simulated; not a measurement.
{"formula": "Ti2RhAuAl2", "space_group": "P-6m2", "property": "electric field gradients and quadrupole couplings", "method": {"name": "r²SCAN", "program": "dft", "known_error": "These runs use the DFT code's usual PAW data, as the ground state did."}, "notes": ["The gradients are for atoms at rest. Vzz is the tensor's principal value of largest size. A coupling is the size of eQVzz/h, for the isotope's tabulated quadrupole moment Q (Stone, IAEA, INDC(NDS)-0833, 2021). A site's number counts its element's sites in the structure's order.", "Spin–orbit coupling is left out, which can move the gradients at and beside Au. In our tests it moved some heavy elements' by next to nothing, and Bi's in Bi₂Se₃ by over half.", "At Ti, Rh, Al1 and Al2, a coarser mesh of k-points may change the gradient by up to a quarter, or by 0.04 × 10²¹ V/m² where it is small.", "The gradients are those of the magnetic state, whose order, uneven filling of the orbitals or slight distortion can give a site a gradient or an asymmetry that the structure's symmetry forbids. Where it makes a site's atoms differ, the largest is given. An NQR line leaves out the hyperfine field of that order, which would split it.", "The remaining notes are on the crystal's structure and ground state.", "r²SCAN can give a metal moments that are too large, or that the real one lacks, and can choose the wrong order."], "structure": {"cell": {"a": 4.413, "c": 5.537}, "sites": [["Ti", "2g", 0, 0, 0.2308], ["Rh", "1c", "1/3", "2/3", 0], ["Au", "1f", "2/3", "1/3", 0.5], ["Al", "1d", "1/3", "2/3", 0.5], ["Al", "1e", "2/3", "1/3", 0]], "relaxed_in": "r²SCAN", "starting_structure": "a calculated one from the Open Quantum Materials Database"}, "values": {"sites": {"Ti": {"Vzz_1e21_V_per_m2": -3.65, "asymmetry": 0.02, "isotope": "49Ti", "quadrupole_coupling_size_MHz": 21.8, "highest_NQR_line_MHz": 4.67}, "Rh": {"Vzz_1e21_V_per_m2": 7.33, "asymmetry": 0.04}, "Au": {"Vzz_1e21_V_per_m2": 24.9, "asymmetry": 0.05, "Vzz_axis": "along c (towards a neighbouring Al)", "isotope": "197Au", "quadrupole_coupling_size_MHz": 330, "highest_NQR_line_MHz": 165}, "Al1": {"Vzz_1e21_V_per_m2": 1.45, "asymmetry": 0.05, "isotope": "27Al", "quadrupole_coupling_size_MHz": 5.15, "highest_NQR_line_MHz": 1.55}, "Al2": {"Vzz_1e21_V_per_m2": 4.6, "asymmetry": 0.02, "isotope": "27Al", "quadrupole_coupling_size_MHz": 16.3, "highest_NQR_line_MHz": 4.89}}}, "ground_state": {"method": "r²SCAN", "program": "dft", "energy_above_hull_meV_per_atom": 57, "magnetic_order": "antiferromagnetic"}, "notes_on_the_results": {"notes": ["By Löwdin's projections in the DFT code, Au's d orbitals hold 9.52 electrons, and dxy + dx²−y² − (dxz + dyz)/2 − dz² is −0.03, with z along the axis of Vzz. These counts move charge from anions to cations, so they compare only between sites with like neighbours, and to about 0.03 electron. A positive imbalance makes Vzz more positive, but uneven p orbitals, which aren't counted, often outweigh it.", "The gradient at Au is less sure than the known error says. Those of linear gold(I) were 11 to 38% too small, and those of square-planar gold(III) up to 1.9 mm/s off, most of all where the measured one is near zero."]}, "run_times": {"this_property": ["r²SCAN single point with electric field gradients (12 atoms, 1,080 k-points, spin-polarised): 2.7 min on 16 vCPUs (Intel Xeon).", "r²SCAN single point with electric field gradients on a coarser k-mesh as a check (12 atoms, 540 k-points, spin-polarised): 3.5 min on 4 vCPUs (Intel Xeon).", "r²SCAN single point (12 atoms, 864 k-points, spin-polarised): 65 s on 16 vCPUs (AMD EPYC).", "Together these used 74 vCPU-minutes."]}}